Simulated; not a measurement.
{"formula": "Cu2InGaTe2Se2", "space_group": "C2", "property": "point defect", "of": {"defect": "Cu vacancy", "site": ["Cu", "2b", 0, 0.2748, 0.5]}, "method": {"name": "HSE06 supercell at one k-point, with the atoms held where r²SCAN+rVV10 left them after a search in PBEsol, and corrected for its size", "program": "VASP 6.6.1, with our DFT code for the band gap and the permittivities, and pydefect 0.10.1 for the correction", "known_error": "This sort of defect wasn't checked systematically, but donors' levels deeper than 0.1 eV were 0.3 eV from measured ones on average, and anion vacancies' 0.5 eV."}, "notes": ["A shallow level's depth isn't the hybrid's own, since the model takes its mass and permittivity from the study in r²SCAN.", "The remaining notes are on the crystal's structure and ground state.", "r²SCAN+rVV10 puts Cu's and Ag's filled d levels too high, so such a compound's gap is typically 0.6 to 1.1 eV too narrow, and can close.", "With spin–orbit coupling a gap in r²SCAN+rVV10 is usually too narrow, so it needn't be nearer the real one than the gap without."], "caution": "Some of these results are doubtful; see the notes after them.", "values": {"host_band_gap_eV": 0.97, "stable_charges": [0, -1], "transition_levels": [{"charges": "0/-1", "above_valence_band_eV": 0.03, "below_conduction_band_eV": 0.94, "kind": "shallow acceptor"}]}, "structure": {"cell": {"a": 8.336, "b": 11.744, "c": 5.893, "beta": 134.89}, "sites": [["Cu", "2a", 0, 0, 0], ["Cu", "2b", 0, 0.2748, 0.5], ["In", "2a", 0, 0.5055, 0], ["Ga", "2b", 0, 0.769, 0.5], ["Te", "4c", 0.2236, 0.1433, 0.9858], ["Se", "4c", 0.2354, 0.8826, 0.4725]], "relaxed_in": "r²SCAN+rVV10", "starting_structure": "a calculated one from the Materials Project"}, "ground_state": {"method": "r²SCAN+rVV10", "program": "our DFT code", "energy_above_hull_meV_per_atom": 34, "magnetic_order": "none"}, "notes_on_the_results": {"notes": ["Charges from +1 to −1 were calculated, in a supercell of 48 atoms whose images lie 11.0 Å apart. There, at one mean-value k-point, away from Γ, VASP relaxed seven defect structures with PBEsol, and then, with r²SCAN+rVV10, the best at each charge that the defect held. A relaxation stops, often at its first step in the second functional, once it is predicted to gain under 4 meV more in the first or 8 meV in the second, and that gain is counted. One that runs out of steps may have up to 50 meV left. The size correction (after Kumagai and Oba) uses a static permittivity of 12.0 to 12.6 by axis, from our DFT code's perturbation theory with r²SCAN. That functional gives this crystal a direct gap of only 0.38 eV, so the permittivity is a rough one, from a coarse k-mesh that avoids the points of high symmetry. Of two sites it is on the one that is lowest at a charge of −1, by 0.01 eV in PBEsol. Its other charges were started only there, and on another site its levels may differ.", "VASP then ran HSE06 on two of the defect's structures and on the perfect cell, with the atoms held. Those are the states that were stable in r²SCAN or might become so, and the hybrid hasn't tested any other charge. The valence-band top is the perfect cell's highest level, moved by r²SCAN's step from its k-point to the true top, and the gap of 1.0 eV is HSE06's by our DFT code. These values leave out spin–orbit coupling, which narrows the ground state's gap by 0.11 eV.", "As the Fermi level rises through the gap, the defect's charge goes from 0 to −1. (0/−1) is shallow: no deeper state of its hole was found, and a hydrogen-like model with a calculated band mass of 0.35 free-electron masses binds it by roughly 0.031 eV. No positive state was found to be stable in the gap.", "Counting from the valence-band top, the study from r²SCAN+rVV10's energies, in the same gap, has (0/−1) shallow, about 0.031 eV from the valence-band top by a hydrogen-like model.", "At a charge of −1, its 2 nearest Se (at first 2.45 Å away) move by under 0.05 Å on average, and its 2 nearest Te (at first 2.55 Å away) move about 0.2 Å inwards.", "In HSE06 some of the charge is in a band at a charge of 0, so that state is left out.", "These further numbers aren't settled. A state at a charge of 0 isn't counted, since some of the charge is in a band. If it is counted, then by HSE06's own states, at 0 and −1, (0/−1) lies 0.04 eV above the valence-band top. The energy of so spread a hole depends on the cell. At its one k-point, the perfect crystal's highest filled level lies 0.16 eV below the valence-band top, and the hole gains up to 0.11 eV by exchange with itself."]}, "run_times": {"this_property": ["Our DFT code, r²SCAN single point, 2 runs (8 atoms): 21 s (48 k-points) and 23 s (200 k-points) on 4 vCPUs.", "Our DFT code, r²SCAN single point with band energies (8 atoms, 128 k-points, bands at 180 k-points): 18 s on 16 vCPUs (AMD EPYC).", "Our DFT code, r²SCAN single point with band energies, 2 runs (8 atoms): 15 s (128 k-points, bands at 5 k-points) and 19 s (112 k-points, bands at 4 k-points) on 4 vCPUs.", "Our DFT code, HSE06 single point with band energies (8 atoms, 75 k-points, bands at 2 k-points): 2.3 min on 16 vCPUs (AMD EPYC).", "Our DFT code, HSE06 single point (8 atoms, 75 k-points): 77 s on 16 vCPUs (AMD EPYC).", "Our DFT code, r²SCAN DFPT permittivity and Born charges with their ground state (8 atoms, 45 k-points): 8.3 min on 4 vCPUs (Intel Xeon 6975P-C).", "Our DFT code, r²SCAN DFPT Γ-point phonons with their ground state (8 atoms, 45 k-points): 45 min on 4 vCPUs (Intel Xeon 6975P-C).", "pydefect, finite-size charge corrections, 7 runs: 2 to 3 s each on 4 vCPUs, summing to 17 s.", "Its runs, timed or not, include those on the perfect crystal, and the semilocal search for the defect's structures."]}}